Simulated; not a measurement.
{"formula": "HfZrBiSb", "space_group": "P-6m2", "property": "electric field gradients and quadrupole couplings", "method": {"name": "r²SCAN+rVV10", "program": "dft", "known_error": "In our tests on 74 crystals, 83 quadrupole couplings of various elements lay typically 10% from the measured ones, and within 25% four times in five, though small ones can be far off."}, "notes": ["The gradients are for atoms at rest. Vzz is the tensor's principal value of largest size. A coupling is the size of eQVzz/h, for the isotope's tabulated quadrupole moment Q (Stone, IAEA, INDC(NDS)-0833, 2021, and for Bi arXiv:2503.19488). A site's number counts its element's sites in the structure's order. The gradients are calculated with harder PAW data than usual, which can change the gradients at elements other than Bi by about a tenth.", "Spin–orbit coupling is left out, which can move the gradients at and beside Hf, Bi and Sb. In our tests it moved some heavy elements' by next to nothing, and Bi's in Bi₂Se₃ by over half."], "caution": "Some of these results are doubtful; see the notes after them.", "structure": {"cell": {"a": 4.139, "c": 13.549}, "sites": [["Hf", "2g", 0, 0, 0.3657], ["Zr", "2h", "1/3", "2/3", 0.1378], ["Bi", "1a", 0, 0, 0], ["Bi", "1d", "1/3", "2/3", 0.5], ["Sb", "2i", "2/3", "1/3", 0.2538]], "relaxed_in": "r²SCAN+rVV10", "starting_structure": "a calculated one from the Open Quantum Materials Database"}, "values": {"sites": {"Hf": {"Vzz_1e21_V_per_m2": -7.62, "asymmetry": 0.0, "isotope": "177Hf", "quadrupole_coupling_size_MHz": 621, "highest_NQR_line_MHz": 133}, "Zr": {"Vzz_1e21_V_per_m2": -2.95, "asymmetry": 0.0, "isotope": "91Zr", "quadrupole_coupling_size_MHz": 12.6, "highest_NQR_line_MHz": 3.77}, "Bi1": {"Vzz_1e21_V_per_m2": -6.67, "asymmetry": 0.0, "Vzz_axis": "along c", "isotope": "209Bi", "quadrupole_coupling_size_MHz": 68.1, "highest_NQR_line_MHz": 11.3}, "Bi2": {"Vzz_1e21_V_per_m2": -7.24, "asymmetry": 0.0, "Vzz_axis": "along c", "isotope": "209Bi", "quadrupole_coupling_size_MHz": 73.9, "highest_NQR_line_MHz": 12.3}, "Sb": {"Vzz_1e21_V_per_m2": 3.72, "asymmetry": 0.0, "isotope": "121Sb", "quadrupole_coupling_size_MHz": 48.8, "highest_NQR_line_MHz": 14.6}}}, "ground_state": {"method": "r²SCAN+rVV10", "program": "dft", "energy_above_hull_meV_per_atom": 71, "magnetic_order": "none"}, "notes_on_the_results": {"notes": ["By Löwdin's projections, Bi1's p orbital along the axis of Vzz holds 1.27 electrons, and the two across it 1.22 each on average; Bi2's p orbital along the axis of Vzz holds 1.26 electrons, and the two across it 1.22 each on average. These counts move charge from anions to cations, so they compare only between sites with like neighbours, and to about 0.03 electron. In our tests an imbalance of under 0.2 electron followed the gradient poorly.", "At Hf, Zr and Sb, a coarser mesh of k-points may change the gradient by up to a quarter, or by 0.04 × 10²¹ V/m² where it is small."]}, "run_times": {"this_property": ["r²SCAN+rVV10 single point with electric field gradients, 2 runs (8 atoms, 800 eV cutoff): 32 s (1,125 k-points) and 1.7 min (2,400 k-points) on 16 vCPUs.", "r²SCAN+rVV10 single point (8 atoms, 576 k-points): 63 s on 4 vCPUs (Intel Xeon).", "Together these used 39 vCPU-minutes."]}}